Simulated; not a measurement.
{"step": "TaNF3* + H* → TaNF2* + HF*", "face": "ε-TaN(10-11)", "about": "Part of a network of reactions for the thermal atomic layer deposition of TaN on itself. The slab was cut from the crystal at rev-vdW-DF2's lattice (a = 5.210, c = 2.913 Å), and is 9.2 Å thick, with its lowest 58% of atoms held and N outermost. In rev-vdW-DF2 it had the lowest surface energy of 12 endings with the film's own formula, of 4 low-index faces that aren't polar, each in its smallest cell. In rev-vdW-DF2's tests of this slab with Cl, CO and an adatom, a finer k-mesh than the energies' moved an energy of adsorption by up to 0.02 eV (0.7%), a wider cell (where the site was the same) by 0.006 eV (0.3%), and more held layers by 0.03 eV (1.1%), where the percentages are of those energies' mean size. Vibrations are taken on a rigid slab, so by the reduced mass the stretch of a bond to one of its N, other than H's, can be a quarter or more too low. The film is taken to be this form of the crystal, though it may grow in another, or be amorphous.", "method": "Plane-wave PAW DFT in our DFT code. rev-vdW-DF2 made the structures and vibrations, from starts that learned potentials proposed, and r²SCAN+rVV10, optB88-vdW and RPBE are single points on those structures. optB88-vdW is close kin to rev-vdW-DF2, so their agreement shows little, and RPBE has no dispersion, so it binds large fragments too weakly. A star marks what is adsorbed. Each fragment is alone in its cell on a clean face, where a film that grows is crowded and rough. Energies are electronic, with no zero-point energy unless they say so. The slab is Ta48N48, with its lowest 56 atoms held, in a cell of 1.12 nm² by 25 Å, with a dipole correction. Its k-mesh is 2×2 shifted for structures and 3×3 shifted for energies, which are extrapolated from a Gaussian smearing of 0.2 eV. Each energy had a search for lower electronic states. rev-vdW-DF2's also tested for a magnet, and the other methods have spin only where it found one. Wavenumbers are with the slab held still, so by the reduced mass the stretch of a bond to one of its atoms is too low, by up to about half where that atom is much the lighter. Reactants and products are each at their lowest found, and apart, from runs that aren't among those timed here. Atoms count as bonded within 1.22 times the sum of their covalent radii plus 0.1 Å, and hollows of different stacking aren't told apart.", "search": "The learned potential PET-MAD began 36 scans and 80 guesses with the bonds half made, and refined the lowest, which it also tried at 24 other places. Another learned potential climbed from 32 copies of the lowest tops. DFT tried 2 of the lowest paths, and a lower one may exist. Moves between sites and conformers are taken to be faster than the step. One calculator jumped between all these structures, which is the likely cause of any warning on its trajectory's energy.", "known_errors": ["Against 15 barriers of small molecules on Ru, Rh, Ir and NiAl, derived from measurements (three are those of functionals that match molecular beams, one of them RPBE), the mean absolute error was 0.41 eV (46% of the mean size) in rev-vdW-DF2, 0.50 (55%) in r²SCAN+rVV10, 0.35 (39%) in optB88-vdW and 0.16 (18%) in RPBE. On average rev-vdW-DF2 put the 7 from the gas 0.56 eV (77%) too low, the 5 splittings on the surface 0.29 eV (31%) too low and the 3 recombinations 0.28 eV (22%) too high. In rev-vdW-DF2, 29 differences between them of over 0.2 eV (0.87 on average) were 58% off, and 86% had the right sign. So rev-vdW-DF2 missed our pass mark (0.2 eV and 25%, with differences under 50% off and 85% right in sign). RPBE met it. Trends between faces are barely tested. No measured case had a halogen, a precursor or a large ligand, or was on Mo or a silicide.", "In all 26 whole reactions that were checked against tabulated enthalpies (of metal halides, carbonyls and RuO₄), all four methods put the way from the gaseous precursor to the film too far uphill, by a mean 1.6 to 1.9 eV a molecule (47% to 57% of the mean size). Their spread doesn't show this error, and how it's shared among the steps is unknown.", "A random 162 steps were searched again on PET-MAD alone, about three times as hard and from another seed. In rev-vdW-DF2 its top was over 0.1 eV lower (about 14% of a typical barrier) in 24, and that much higher in 11. Only 10 of the lower ones were converged saddles that lead to the products, and those were at most 0.5 eV lower.", "As a test of the program alone, VASP made r²SCAN+rVV10 single points on the same structures for 1099 steps of smaller fragments without spin. Its barriers differed from our DFT code's by a mean 0.004 eV (0.6% of their mean size), and by at most 0.03."], "outcome": "On the lowest proposed path DFT couldn't converge this step's saddle, so the barrier is only an estimate, which may be too high or too low. The top is no stationary point: DFT relaxed it with its reacting coordinates held where PET-MAD's path was highest, and with springs on any other bond within the adsorbate that was about to part. ", "in_rev-vdW-DF2": {"apart": {"TaNF3*": "Ta to 2 N and 4 Ta; F to 1 Ta (×2); N to 2 Ta", "H*": "H to 2 Ta", "TaNF2*": "Ta to 2 N and 4 Ta; F to 1 Ta; N to 2 Ta"}, "at_the_top": {"bonds_to_the_slab_Å": {"Ta1–N(s)": [2.0, 2.23], "Ta1–Ta(s)": [2.75, 3.23, 3.33, 3.46], "F3–Ta(s)": [2.36, 2.36], "F4–Ta(s)": [2.16], "N5–Ta(s)": [2.07, 2.17]}, "own_bonds_Å": {"Ta1–F2": 1.9, "Ta1–F4": 2.09, "Ta1–N5": 1.95, "F3–H6": 1.11}, "bader_charge_e": -0.95, "bader_charges_e": {"Ta1": 2.35, "F2": -0.66, "F3": -0.73, "F4": -0.74, "N5": -1.44, "H6": 0.28}, "work_function_eV": {"clean": 4.28, "with_it": 4.79}, "d_band_centre_of_the_bonded_atoms_when_clean_eV": 0.94, "largest_move_of_a_slab_atom_Å": 0.17, "wavenumbers_cm-1": "501i 371i 91 93 142 151 168 190 199 214 316 325 412 451 481 628 703 1131", "structure_Å": "Ta1 0.00 0.00 1.13; F2 -0.30 -0.42 2.96; F3 3.60 -1.70 0.85; F4 1.98 0.54 1.51; N5 -1.48 1.14 0.58; H6 2.66 -2.23 0.63; Ta(s) -1.28 0.06 -1.30; Ta(s) 0.77 -2.57 -0.84; Ta(s) 0.71 2.71 -0.90; N(s) 0.76 0.66 -0.86; Ta(s) 2.82 0.12 -0.44; N(s) -0.78 -1.54 0.12; Ta(s) 4.19 -2.60 -1.25; Ta(s) -2.40 2.67 -0.48"}}, "notes": ["HF* has no energy, as it relaxed to F* + H*."], "doubts": ["Some of these results are doubtful; see the notes after them."], "notes_on_the_results": {"doubts": ["No minimum was found for HF on this face, so the barrier leaves out the products. With HF as a gas they lie 2.76 eV above the reactants in rev-vdW-DF2, and 0.27 eV above this top, so freeing it takes at least that much more."]}, "run_times": ["a search for a fragment's poses with the learned potential PET-MAD (101 atoms): 866 s on 16 vCPUs (Intel Xeon).", "a search for a step's saddles with the learned potential PET-MAD (102 atoms): 3,627 s on 16 vCPUs (Intel Xeon).", "rev-vdW-DF2 search for a saddle and its ends in our DFT code, with the learned potential PET-MAD choosing the steps, 2 runs (102 atoms): 1,298 to 3,187 s each on 16 vCPUs (AMD EPYC).", "rev-vdW-DF2 relaxation of a slab in our DFT code (96 atoms): 72 s on 16 vCPUs (AMD EPYC).", "rev-vdW-DF2 single point on a slab in our DFT code, with a search for lower electronic states, 3 runs (96 to 102 atoms): 51 to 1,028 s each on 16 vCPUs (AMD EPYC, Intel Xeon).", "r²SCAN+rVV10 single point on a slab in our DFT code, with a search for lower electronic states, 2 runs (96 to 102 atoms): 335 to 514 s each on 16 vCPUs (Intel Xeon).", "optB88-vdW single point on a slab in our DFT code, with a search for lower electronic states, 2 runs (96 to 102 atoms): 78 to 99 s each on 16 vCPUs (AMD EPYC).", "RPBE single point on a slab in our DFT code, with a search for lower electronic states, 2 runs (96 to 102 atoms): 80 to 153 s each on 16 vCPUs (AMD EPYC, Intel Xeon).", "searches for saddles and their ends with a learned potential, and not DFT (102 atoms): 68 s on one shared H100.", "rev-vdW-DF2 force constants of an adsorbate by finite differences in our DFT code (102 atoms): 731 s on 16 vCPUs (AMD EPYC)."]}